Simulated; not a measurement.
{"formula": "MnSe2O5", "space_group": "C2/c", "property": "altermagnetism and spin splitting", "method": {"name": "r²SCAN+U (U = 1.7 eV on Mn)", "program": "dft", "known_error": "Its classing of a given order agreed with a second analysis for all 137 antiferromagnets in our tests, so it is as sure as the calculated order and structure."}, "notes": ["The remaining notes are on the crystal's structure and ground state.", "In our tests on oxides of divalent Mn or Ni, the gap in r²SCAN with a U was mostly too narrow, by up to 1.8 eV.", "r²SCAN+U can choose the wrong magnetic order, or give one to a crystal that really has none."], "values": {"is_altermagnet": false, "largest_spin_moment_within_a_sphere_μB": 4.26}, "structure": {"cell": {"a": 8.039, "b": 10.951, "c": 5.881, "beta": 118.28}, "sites": [["Mn", "4e", 0, 0.0815, 0.25], ["Se", "8f", 0.1492, 0.3577, 0.1217], ["O", "4e", 0, 0.4203, 0.25], ["O", "8f", 0.154, 0.0663, 0.6712], ["O", "8f", 0.1901, 0.2146, 0.2282]], "relaxed_in": "r²SCAN+U (U = 1.7 eV on Mn)", "starting_structure": "a calculated one from the Materials Project"}, "ground_state": {"method": "r²SCAN+U", "program": "dft", "energy_above_hull_meV_per_atom": 0, "magnetic_order": "antiferromagnetic"}, "notes_on_the_results": {"notes": ["In the calculated order, spins are parallel out to 3.44 Å, and opposed in all of the Mn–Mn pairs at 5.22 Å and in none at 5.88 Å. The real crystal's pattern can be another.", "It isn't an altermagnet, since a translation takes one spin's atoms to the other's, which makes the two spins' bands the same at every k-point. None of the orders that were searched is one."]}}